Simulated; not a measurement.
{"formula": "Na2CeSc2Se6", "space_group": "C2/m", "property": "effective masses", "method": {"name": "r²SCAN+rVV10 without spin–orbit coupling or phonons, as the bare bands' conductivity masses, averaged over each edge's carriers at 300 K", "program": "The DFT code and BoltzTraP2 26.3.1"}, "notes": ["A carrier's mass is the harmonic mean over directions.", "The distance to the next band is the least at one k-point, among the states within 0.1 eV of the edge.", "A density-of-states mass gives the effective density of states at 300 K, and can lie under the conductivity mass where a band isn't parabolic.", "Values are capped at 50 mₑ. A heavier mass is only rough, and the interpolation's noise can make it far too light.", "Coordinates of k are in the reciprocal axes of the conventional cell.", "The remaining notes are on the crystal's structure and ground state.", "r²SCAN leaves the 4f electron of trivalent Ce at the Fermi level, which can make an insulator a metal. A partly filled 4f shell has several states in r²SCAN, and a calculation can end in one that is up to 0.1 eV per atom above the lowest."], "caution": "Some of these results are doubtful; see the notes after them.", "structure": {"cell": {"a": 6.859, "b": 11.978, "c": 7.225, "beta": 108.27}, "sites": [["Na", "4g", 0, 0.1638, 0], ["Ce", "2c", 0, 0, 0.5], ["Sc", "4h", 0, 0.333, 0.5], ["Se", "4i", 0.2732, 0, 0.276], ["Se", "8j", 0.2454, 0.1731, 0.7234]], "relaxed_in": "r²SCAN+rVV10", "starting_structure": "a calculated one from the Alexandria database"}, "values": {"electron_mass_mₑ": "over 50", "electron_masses_by_direction_mₑ": {"at 3° from a": "over 50", "along b": "over 50", "at 3° from the normal to the ab plane": "over 50"}, "electron_density_of_states_mass_mₑ": 35, "effective_density_of_conduction_states_at_300_K_per_cm3": 5.3e+21, "conduction_bottom_at": "zone-boundary point k = (0.5, 0.5, −0.5)", "distance_to_the_next_conduction_band_eV": 0.15, "hole_mass_mₑ": 1.1, "hole_masses_by_direction_mₑ": {"along a": 0.66, "along b": 1.0, "normal to the ab plane": 6.9}, "hole_density_of_states_mass_mₑ": 2.0, "effective_density_of_valence_states_at_300_K_per_cm3": 7.3e+19, "valence_top_at": "Γ", "distance_to_the_next_valence_band_eV": 0.0}, "ground_state": {"method": "r²SCAN+rVV10", "program": "dft", "energy_above_hull_meV_per_atom": 55, "magnetic_order": "none"}, "notes_on_the_results": {"notes": ["Electrons, whose edge lies at the zone-boundary point k = (0.5, 0.5, −0.5): 700 mₑ at 3° from a, 1100 along b and 2000 at 3° from the normal to the ab plane, with a harmonic mean of 1000. Their density-of-states mass, with all bands and valleys, is 35.3 mₑ. At the edge's own wavevector, the next band lies 0.17 eV higher. Among the states within 0.1 eV of the edge, that vertical distance falls to about 0.15 eV.", "The gap of these bands, 1.05 eV, is well under HSE06's with spin–orbit coupling, 1.75, so their edges may be other states than the real ones, or have other shapes.", "The conduction band may be cerium's 4f, which r²SCAN misplaces.", "The remaining notes are on the crystal's structure and ground state.", "At its size, the gap in r²SCAN+rVV10 is typically 20 to 40% too narrow, by our tests, and can be under half the real one.", "Its Ce comes out tetravalent, with no moment, which is doubtful in a compound without N, O, F or Cl: in our tests Ce was trivalent in all 30 such compounds that had a gap and a measured structure, though most of their formulas ask for that. So the real crystal, if it exists, may have moments on Ce, and then a narrower gap or none, whatever the method's usual error."], "on_the_method": {"known_error": "We have no test on bands as narrow as its electrons', whose masses depend strongly on the functional, and whose real carriers often hop as small polarons."}}, "run_times": {"this_property": ["r²SCAN+rVV10 single point with band energies, 6 runs (11 atoms, 36 k-points): from 11 s (bands at 64 k-points) to 25 s (bands at 257 k-points) on 16 vCPUs (Intel Xeon), summing to 2.0 min.", "r²SCAN+rVV10 single point with band energies (11 atoms, 36 k-points, bands at 1 k-point): 25 s on 4 vCPUs (Intel Xeon).", "BoltzTraP2, band interpolation and Boltzmann transport (11 atoms, 10 bands, 691 irreducible k-points): 22 s on 4 vCPUs (AMD EPYC).", "Together these used 35 vCPU-minutes."]}}